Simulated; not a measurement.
{"guest": "Mo", "face": "Cu(110)", "about": "Mo in place of Cu, from the face inwards. That bears on whether it gathers at the face of a growing film of Cu, or is buried in it.", "method": "Plane-wave PAW DFT in VASP 6.6.1, with its usual datasets at 450 eV. rev-vdW-DF2 made the structures, from the proposals of the learned potential PET-MAD. RPBE, BEEF-vdW and r²SCAN+rVV10 are single points on those, with all lengths scaled to each one's own lattice. The face is an ideal one, in a small cell with no other defect, and energies are electronic unless they say otherwise. The slab is Cu54, 10.1 Å thick with its lowest 18 atoms held, in a cell of 0.55 nm² by 23.7 Å. Its k-mesh is 3×3 for structures and 7×7 for energies, which are extrapolated from a Gaussian smearing of 0.2 eV, and have a dipole correction. The slab's runs have no spin, and each state was tested for a magnet from one start in rev-vdW-DF2. Against rev-vdW-DF2's, lengths are +2.0% in RPBE, +1.6% in BEEF-vdW, -1.0% in r²SCAN+rVV10. The guest is counted from solid Mo, and the atom that it replaces from solid Cu.", "search": "One Cu atom was replaced in each of 4 of its planes. At each site, PET-MAD relaxed 32 starts up to 1.5 Å off the site, and DFT the lowest one or two that stayed within 2.4 Å of it and left the other atoms on theirs. Any structure in which whole planes of the film had slid was set aside, even if lower, since these values are for the unfaulted film. The guest may be lower between the atoms, on top of the face, or where a neighbour has filled the site, none of which is sought here, and nor is any barrier.", "known_errors": ["Our check against measurements, mostly quoted ones, had only lone atoms in pure metals, with no halogen and only two on a lattice site. It added the interstitials' zero-point energies. For the deepest H's energy against the enthalpy of solution in the bulk, in 14 cases (H), rev-vdW-DF2 was off by a mean 0.11 eV (24% of their mean size), and by 21% in the changes between them, which met our mark. The first figure is 42% in RPBE, 52% in BEEF-vdW and 23% in r²SCAN+rVV10. For the face's state against the deepest, beside the enthalpy of segregation, in 15 cases (C, S, Si and H), rev-vdW-DF2 was off by a mean 0.29 eV (23% of their mean size), and by 56% in the changes between them, which missed our mark. The first figure is 25% in RPBE, 25% in BEEF-vdW and 30% in r²SCAN+rVV10. Those on a lattice site were off by 0.70 eV (50%) and 0.75 eV (79%), against measurements that we had marked beforehand as weak.", "In random samples, the differences between a case's states and tops moved by a mean 0.01 eV (1% of their mean size) and at most 0.10 eV, in 174 cases, with two more k-points each way in rev-vdW-DF2. Lone atoms' formation energies then moved by a mean 0.01 eV (1% of their mean size) and at most 0.14 eV, in 171 cases. The Bader charges' grid wasn't tested.", "Our DFT code, a second code with its own datasets, differed on the energies between states and tops by a mean 0.02 eV (1% of their mean size) and at most 0.14 eV, in 122 cases, and in r²SCAN+rVV10 by a mean 0.02 eV (1% of their mean size) and at most 0.15 eV, in 122 cases. It didn't repeat the formation energies.", "On lattice sites, a larger slab moved those differences in rev-vdW-DF2 by a mean 0.11 eV (13% of their mean size) and at most 0.53 eV, in 18 cases, and the formation energies by a mean 0.09 eV (5% of their mean size) and at most 0.59 eV, in 20 cases.", "Between the atoms, a larger slab moved those differences in rev-vdW-DF2 by a mean 0.08 eV (4% of their mean size) and at most 0.37 eV, in 9 cases, and the formation energies by a mean 0.05 eV (4% of their mean size) and at most 0.20 eV, in 9 cases.", "With three times the starts, on the same potential, 1 of 119 states and 1 of 15 tops were new or over 0.05 eV lower."], "sites": [{"site_under_the_outermost_atoms_Å": 0.0, "the_guest_lies": "in the site", "formation_energy_eV": {"rev-vdW-DF2": 2.72, "RPBE": 2.72, "BEEF-vdW": 2.82, "r²SCAN+rVV10": 2.78, "range": "0.10 eV, 4% of their mean size", "signs": "agree"}, "energy_over_that_at_3.7_Å_eV": {"rev-vdW-DF2": 1.0, "RPBE": 0.99, "BEEF-vdW": 1.06, "r²SCAN+rVV10": 0.89, "range": "0.17 eV, 17% of their mean size", "signs": "agree"}, "in_rev-vdW-DF2": {"move_off_the_site_Å": 0.1, "height_over_the_clean_face's_outermost_atoms_Å": 0.1, "nearest_neighbours_Å": {"Cu": [2.54, 2.55, 2.55, 2.55, 2.55, 2.58, 2.58]}, "bader_charge_e": 0.4, "largest_move_of_a_film_atom_Å": 0.03, "it_and_its_neighbours_Å": "Mo 0.00 0.00 0.10; Cu 0.00 0.00 -2.44; Cu 1.28 1.81 -1.14; Cu -1.29 -1.81 -1.14; Cu 2.14 -0.61 -1.15; Cu -2.14 0.61 -1.15; Cu 0.86 -2.43 0.02; Cu -0.86 2.43 0.02"}}, {"site_under_the_outermost_atoms_Å": 1.2, "the_guest_lies": "in the site", "formation_energy_eV": {"rev-vdW-DF2": 1.78, "RPBE": 1.8, "BEEF-vdW": 1.88, "r²SCAN+rVV10": 1.91, "range": "0.13 eV, 7% of their mean size", "signs": "agree"}, "energy_over_that_at_3.7_Å_eV": {"rev-vdW-DF2": 0.05, "RPBE": 0.08, "BEEF-vdW": 0.12, "r²SCAN+rVV10": 0.01, "range": "0.11 eV, of values near zero", "signs": "too near zero to tell"}, "in_rev-vdW-DF2": {"move_off_the_site_Å": 0.07, "height_over_the_clean_face's_outermost_atoms_Å": -1.09, "nearest_neighbours_Å": {"Cu": [2.55, 2.55, 2.56, 2.56, 2.56, 2.56, 2.62, 2.62, 2.62, 2.63, 2.64]}, "bader_charge_e": 0.49, "largest_move_of_a_film_atom_Å": 0.12, "it_and_its_neighbours_Å": "Mo 0.00 0.00 -1.09; Cu 1.33 1.83 0.09; Cu -1.33 -1.83 0.09; Cu -2.18 0.60 0.11; Cu 2.18 -0.60 0.11; Cu 0.86 -2.42 -1.08; Cu -0.86 2.42 -1.08; Cu 2.15 -0.60 -2.46; Cu -2.15 0.61 -2.46; Cu -1.28 -1.82 -2.47; Cu 1.28 1.82 -2.47; Cu 0.00 0.00 -3.73"}}, {"site_under_the_outermost_atoms_Å": 2.5, "the_guest_lies": "in the site", "formation_energy_eV": {"rev-vdW-DF2": 1.74, "RPBE": 1.69, "BEEF-vdW": 1.76, "r²SCAN+rVV10": 1.88, "range": "0.19 eV, 11% of their mean size", "signs": "agree"}, "energy_over_that_at_3.7_Å_eV": {"rev-vdW-DF2": 0.01, "RPBE": -0.03, "BEEF-vdW": 0.0, "r²SCAN+rVV10": -0.01, "range": "0.04 eV, of values near zero", "signs": "too near zero to tell"}, "in_rev-vdW-DF2": {"move_off_the_site_Å": 0.08, "height_over_the_clean_face's_outermost_atoms_Å": -2.39, "nearest_neighbours_Å": {"Cu": [2.49, 2.57, 2.58, 2.58, 2.58, 2.59, 2.59, 2.61, 2.61, 2.61, 2.61, 2.63]}, "bader_charge_e": 0.51, "largest_move_of_a_film_atom_Å": 0.1, "it_and_its_neighbours_Å": "Mo 0.00 0.00 -2.39; Cu 0.00 0.00 0.10; Cu 0.86 -2.43 -2.47; Cu -0.86 2.43 -2.47; Cu 2.16 -0.59 -1.11; Cu -2.16 0.59 -1.11; Cu -1.30 -1.84 -1.11; Cu 1.30 1.84 -1.11; Cu -1.29 -1.82 -3.74; Cu 1.29 1.82 -3.74; Cu 2.15 -0.60 -3.74; Cu -2.15 0.60 -3.74; Cu 0.00 0.00 -5.02"}}, {"site_under_the_outermost_atoms_Å": 3.7, "the_guest_lies": "in the site", "formation_energy_eV": {"rev-vdW-DF2": 1.73, "RPBE": 1.73, "BEEF-vdW": 1.76, "r²SCAN+rVV10": 1.89, "range": "0.16 eV, 9% of their mean size", "signs": "agree"}, "in_rev-vdW-DF2": {"move_off_the_site_Å": 0.03, "height_over_the_clean_face's_outermost_atoms_Å": -3.71, "nearest_neighbours_Å": {"Cu": [2.57, 2.57, 2.59, 2.59, 2.6, 2.6, 2.6, 2.6, 2.6, 2.6, 2.6, 2.63]}, "bader_charge_e": 0.49, "largest_move_of_a_film_atom_Å": 0.11, "it_and_its_neighbours_Å": "Mo 0.00 0.00 -3.71; Cu 0.86 -2.42 -3.70; Cu -0.86 2.42 -3.70; Cu -1.29 -1.83 -5.01; Cu 1.29 1.83 -5.01; Cu 2.16 -0.61 -5.01; Cu -2.16 0.61 -5.01; Cu -2.16 0.60 -2.40; Cu 2.16 -0.60 -2.40; Cu 1.30 1.83 -2.40; Cu -1.30 -1.83 -2.40; Cu 0.00 0.00 -6.31; Cu 0.00 0.00 -1.08"}}], "doubts": ["Some of these results are doubtful; see the notes after them."], "notes_on_the_results": {"doubts": ["The state at 0.0 Å is 0.15 eV lower with spin in rev-vdW-DF2, with a moment of 2.9 μB. Every method's energy includes that gain, and the structure wasn't relaxed with it."]}, "run_times": ["rev-vdW-DF2 single points on a crystal at several volumes in VASP, 2 runs (1 atoms): 353 to 406 s each on 16 vCPUs (AMD EPYC).", "RPBE single points on a crystal at several volumes in VASP, 2 runs (1 atoms): 24 to 25 s each on 16 vCPUs (AMD EPYC).", "BEEF-vdW single points on a crystal at several volumes in VASP, 2 runs (1 atoms): 333 to 420 s each on 16 vCPUs (AMD EPYC).", "r²SCAN+rVV10 single points on a crystal at several volumes in VASP, 2 runs (1 atoms): 81 to 94 s each on 16 vCPUs (AMD EPYC).", "a search with the learned potential PET-MAD, 5 runs (54 atoms): 49 to 68 s each on 16 vCPUs (AMD EPYC).", "rev-vdW-DF2 relaxation of a slab in VASP, with the learned potential PET-MAD choosing the steps, 6 runs (54 atoms): 456 to 746 s each on 16 vCPUs (AMD EPYC, Intel Xeon).", "rev-vdW-DF2 single point on a slab in VASP, with Bader's charges by critic2, 5 runs (54 atoms): 1,129 to 1,401 s each on 16 vCPUs (AMD EPYC, Intel Xeon).", "RPBE, BEEF-vdW and r²SCAN+rVV10 single points on a slab in VASP, 5 runs (54 atoms): 4,519 to 10,738 s each on 16 vCPUs (AMD EPYC, Intel Xeon).", "rev-vdW-DF2 test for spin in VASP, 5 runs (54 atoms): 561 to 2,368 s each on 16 vCPUs (AMD EPYC, Intel Xeon)."]}